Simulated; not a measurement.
{"formula": "Mg6Pt2Sn", "space_group": "Immm", "property": "relaxed structure and formation energy", "method": {"name": "r²SCAN", "program": "our DFT code", "known_error": "On alloys and other crystals with few anions or none in our tests, it missed measured formation enthalpies by 0.05 eV per atom and volumes by 1.5% on average. Its competing phases and elements may have used any of our builds. Put on one zero, their energies agreed within 0.13 meV per atom in nine of ten, but about one magnetic run in fifty ended in another state."}, "notes": ["A learned potential took the relaxation's first steps, and DFT finished it. No distortion of lower symmetry was looked for, except any that an order of spins or orbitals brings, so the crystal may be unstable against one.", "The values with spin–orbit coupling rest on a further run, with no atom moved. All the others leave it out. In our tests on six compounds, our DFT code and VASP differed by 0.01 eV per atom on average in the coupling's effect on the formation energy.", "The hull is built from a list of measured and predicted phases of these elements, in the same method. Most of those were relaxed by a learned potential and then loosely by DFT, which in a few left the potential's cell as it was.", "In our tests the cohesive energies of 22 transition metals missed by 0.4 eV per atom on average, and a compound carries its elements' errors in proportion.", "The states at the Fermi level are averaged over about 0.1 eV.", "A label such as Mg1 counts that element's sites, in the structure's order.", "The formation energy is relative to hcp Mg, fcc Pt and grey Sn.", "Our list of phases has no other structure of this formula, so none was compared.", "r²SCAN puts grey tin, the reference for Sn, about 0.1 eV per atom too far below white tin, the metal (against the real difference in Mehl et al., arXiv:2010.07168). So a metal's formation energy can be about 0.1 eV too high for each Sn atom, as our fit to measured intermetallics also finds, with a wide scatter. That changes its energy above the hull only where elemental Sn is a competing phase."], "values": {"formation_energy_eV_per_atom": -0.505, "energy_above_hull_meV_per_atom": 75, "cohesive_energy_eV_per_atom": 3.27, "band_gap_eV": 0.0, "states_at_fermi_level_per_eV_per_atom": 0.38, "unenhanced_sommerfeld_coefficient_mJ_per_K2_per_mol_of_atoms": 0.9, "density_g_per_cm3": 5.88, "volume_Å3_per_atom": 20.55, "magnetic_order": "none", "formation_energy_with_spin_orbit_eV_per_atom": -0.488, "band_gap_with_spin_orbit_eV": 0.0, "states_at_fermi_level_with_spin_orbit_per_eV_per_atom": 0.38, "dimensions_of_bonding": 3, "is_polar": false, "nearest_neighbours_Å": {"Mg–Pt": 2.62, "Pt–Sn": 2.68, "Mg–Sn": 3.04}, "neighbours": {"Mg1": "2 Pt at 2.66 and 2.72 Å (95° apart), 2 Sn at 3.08 and 3.10 Å and 6 Mg (2 at 3.08, 2 at 3.19 and 2 at 3.39 Å)", "Mg2": "3 Pt (1 at 2.62 and 2 at 2.73 Å), 8 Mg at 3.08 to 3.39 Å and 1 Sn at 3.14 Å", "Mg3": "3 Pt (2 at 2.72 and 1 at 2.82 Å), 2 Sn at 3.04 and 3.18 Å and 5 Mg (1 at 3.17, 2 at 3.19 and 2 at 3.25 Å)", "Pt1": "8 Mg (2 at 2.66, 4 at 2.73 and 2 at 2.82 Å), 1 Sn at 2.68 Å and 1 Pt at 3.14 Å", "Pt2": "8 Mg (2 at 2.62 and 6 at 2.72 Å) and 1 Pt at 2.79 Å", "Sn1": "12 Mg (4 at 3.10, 4 at 3.14 and 4 at 3.18 Å) [icosahedron]", "Sn2": "2 Pt at 2.68 Å (180° apart) and 8 Mg (4 at 3.04 and 4 at 3.08 Å)"}, "lowest_mixture_of_other_formulas": [{"formula": "Mg2Pt", "space_group": "I4/mcm", "share_of_atoms": 0.667, "formation_energy_eV_per_atom": -0.739, "structure_is_from": "the Materials Project"}, {"formula": "Mg2Sn", "space_group": "Fm-3m", "share_of_atoms": 0.333, "formation_energy_eV_per_atom": -0.26, "structure_is_from": "the Materials Project"}], "energy_above_that_mixture_meV_per_atom": 75}, "structure": {"cell": {"a": 8.63, "b": 8.504, "c": 10.08}, "sites": [["Mg", "8l", 0, 0.2899, 0.2484], ["Mg", "8m", 0.1849, 0, 0.1557], ["Mg", "8n", 0.3006, 0.3139, 0], ["Pt", "4g", 0, 0.1844, 0], ["Pt", "4i", 0, 0, 0.3614], ["Sn", "2b", 0, 0.5, 0.5], ["Sn", "2d", 0.5, 0, 0.5]], "relaxed_in": "r²SCAN", "before_relaxation": {"source": "a calculated one from the Alexandria database", "space_group": "Immm", "cell": {"a": 8.611, "b": 8.623, "c": 10.163}, "sites": [["Mg", "8l", 0, 0.2892, 0.2494], ["Mg", "8m", 0.1865, 0, 0.1554], ["Mg", "8n", 0.3018, 0.3125, 0], ["Pt", "4g", 0, 0.1853, 0], ["Pt", "4i", 0, 0, 0.3609], ["Sn", "2b", 0, 0.5, 0.5], ["Sn", "2d", 0.5, 0, 0.5]]}}, "notes_on_the_results": {"notes": ["No moments survive from a start with parallel spins."]}, "run_times": {"relaxation_and_ground_state": ["The learned potential PET-MAD, first guess at the structure, which DFT may not use (18 atoms): 12 s on 4 vCPUs (Intel Xeon).", "Our DFT code, r²SCAN single point, 2 runs (18 atoms): 23 s (96 k-points, light settings) and 33 s (3×3×3 k-mesh, spin-polarised) on 4 vCPUs (Intel Xeon).", "Our DFT code, r²SCAN single point, 2 runs (18 atoms): 7 s (96 k-points, spin-polarised, light settings) and 9 s (256 k-points) on 16 vCPUs (AMD EPYC).", "Our DFT code, r²SCAN relaxation, 2 runs (18 atoms): 29 s (256 k-points, 6 steps) and 35 s (108 k-points, 7 steps) on 16 vCPUs (Intel Xeon).", "Our DFT code, r²SCAN single point with band energies (18 atoms, 5×5×5 k-mesh, bands at 102 k-points): 13 s on 16 vCPUs (AMD EPYC).", "Our DFT code, r²SCAN single point with density of states (18 atoms, 4×4×4 k-mesh, 8×8×8 k-mesh for the density of states): 15 s on 16 vCPUs (Intel Xeon).", "Our DFT code, r²SCAN+SOC single point with density of states (18 atoms, 4×4×4 k-mesh, 8×8×8 k-mesh for the density of states): 35 s on 16 vCPUs (AMD EPYC).", "Together these used 43 vCPU-minutes."]}}